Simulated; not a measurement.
{"formula": "HfTi3N4", "space_group": "Pm-3m", "property": "electric field gradients and quadrupole couplings", "method": {"name": "r²SCAN", "program": "dft", "known_error": "In our tests on 74 crystals, 83 quadrupole couplings of various elements lay typically 10% from the measured ones, and within 25% four times in five, though small ones can be far off."}, "notes": ["The gradients are for atoms at rest. Vzz is the tensor's principal value of largest size. A coupling is the size of eQVzz/h, for the isotope's tabulated quadrupole moment Q (Stone, IAEA, INDC(NDS)-0833, 2021). A site's number counts its element's sites in the structure's order.", "Spin–orbit coupling is left out, which can move the gradients at and beside Hf. In our tests it moved some heavy elements' by next to nothing, and Bi's in Bi₂Se₃ by over half."], "caution": "Some of these results are doubtful; see the notes after them.", "values": {"sites": {"Hf": {"Vzz_1e21_V_per_m2": 0.0}, "Ti": {"Vzz_1e21_V_per_m2": 0.29, "asymmetry": 0.0, "isotope": "49Ti", "quadrupole_coupling_size_MHz": 1.76, "highest_NQR_line_MHz": 0.377}, "N1": {"Vzz_1e21_V_per_m2": 0.0}, "N2": {"Vzz_1e21_V_per_m2": -1.48, "asymmetry": 0.0, "Vzz_axis": "along ⟨100⟩ (towards a neighbouring Hf)", "isotope": "14N", "quadrupole_coupling_size_MHz": 0.73, "highest_NQR_line_MHz": 0.548}}}, "structure": {"cell": {"a": 4.325}, "sites": [["Hf", "1a", 0, 0, 0], ["Ti", "3c", 0, 0.5, 0.5], ["N", "1b", 0.5, 0.5, 0.5], ["N", "3d", 0.5, 0, 0]], "relaxed_in": "r²SCAN", "starting_structure": "an ordered model of a disordered alloy, made by putting other elements into a structure from the Materials Project or the Crystallography Open Database and relaxing it with the learned potential PET-OMat"}, "ground_state": {"method": "r²SCAN", "program": "dft", "energy_above_hull_meV_per_atom": 37, "magnetic_order": "none"}, "notes_on_the_results": {"notes": ["By Löwdin's projections, N2's p orbital along the axis of Vzz holds 1.46 electrons, and the two across it 1.42 each on average. These counts move charge from anions to cations, so they compare only between sites with like neighbours, and to about 0.03 electron. In our tests an imbalance of under 0.2 electron followed the gradient poorly.", "At Ti, a coarser mesh of k-points may change the gradient by up to a quarter, or by 0.04 × 10²¹ V/m² where it is small.", "The remaining notes are on the crystal's structure and ground state.", "Another structure of this formula, one from Alexandria in space group Cmmm, lies 6 meV per atom below the crystal."]}, "run_times": {"this_property": ["r²SCAN single point with electric field gradients, 2 runs (8 atoms): 11 s (2,916 k-points) and 14 s (5,324 k-points) on 4 vCPUs (AMD EPYC).", "r²SCAN single point (8 atoms, 1,024 k-points): 8 s on 4 vCPUs (AMD EPYC).", "Together these used 2.2 vCPU-minutes."]}}